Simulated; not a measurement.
{"title": "Ligand's decomposition on a metal, on bare Rh(111): first Cp is adsorbed alone; and in this step it breaks at its C–H bond", "sort": "ligand's decomposition on a metal", "process": "Steps of this sort occur in chemical vapour and atomic layer deposition. These molecules and this surface are one of many combinations that were calculated for comparison, and need not be a working process.", "equation": "C₅H₅* → C₅H₄* + H*", "notation": "A star marks what is bound to the surface.", "surface": "bare Rh(111), carrying the product of CpH → C₅H₅* + H", "molecules": ["CpH, cyclopentadiene"], "series": [{"series": "on several surfaces: first Cp is adsorbed alone; and in this step it breaks at its C–H bond", "what_changes": "the surface", "here": "bare Rh(111)"}, {"series": "on bare Rh(111): first L is adsorbed alone; and in this step it breaks at its C–H bond", "what_changes": "the ligand L", "here": "Cp"}], "method": {"slab": "The slab was cut from the bulk crystal, with 4 atomic layers. The lowest 2 are held at the bulk's places. The cell has r²SCAN+rVV10's own lattice constants. For this record DFT relaxed all but the 32 held atoms of the slab's 74 (Rh₆₄C₅H₅), in a periodic cell of 10.71 by 10.71 Å at 120° (0.99 nm²) that is 22.5 Å high.", "dft": "Plane-wave PAW DFT in our DFT code, with a cutoff of 510 eV (around which the plane waves fade out), a 3×3 mesh of k-points centred on Γ, Gaussian smearing of 0.2 eV and a dipole correction. Structures were converged on r²SCAN+rVV10's own forces, to 0.03 eV/Å unless a doubt says otherwise, by our optimiser, in which a learned potential only chooses the next point. Each energy is then a single point with a search for lower electronic states, magnetic ones included. That search keeps the metal's magnetic order.", "search": "Paths were searched with the potential PET-MAD (PET-MAD-S 1.6, learned from r²SCAN without spin), with D3(BJ) added. From 6 choices of reacting atoms it relaxed 197 poses with the bonds half made, tried to climb from 9 of them to saddles, and drove the bonds from 20 other starts, and found 18 paths, repeats included. The choices were of these sorts: with the ligand's H brought to a Rh atom bonded to two C and nine Rh; with the ligand's H brought to a Rh atom bonded to nine Rh. A second learned potential made 127 further searches for saddles. 8 of the lowest paths were then tried in DFT. The record gives one that runs downhill from the gas if there is one, and otherwise the lowest, preferring those without side reactions. Each saddle has a negative curvature in DFT, and was followed down on both sides. A lower path, or another reaction altogether, may exist.", "zero_point_terms": "They are harmonic, from the vibrations of 13 atoms at and around the reacting bonds, with all the others held. Each is for r²SCAN+rVV10's own states, and needn't suit a method whose value is between others.", "warnings": "The optimiser's points go through the program's interface for dynamics, which can warn of a trajectory's energy whenever the search jumps to an unrelated structure. A real change of electronic state at a given structure shows against its single point, and is then listed as a doubt."}, "known_errors": ["This sort of step passed our check against measurements. Against 3 measured barriers to breaking a C–H bond of an alkyl or of formate, on Cu and Al, with zero-point terms added, r²SCAN+rVV10 was off by 0.17 eV on average (16% of their mean size), and too low in each. On the same structures the error was 0.20 eV (19%) in rev-vdW-DF2, 0.23 eV (22%) in RPBE. Of 2 differences over 0.3 eV between those cases, r²SCAN+rVV10 had the right sign in 2, and was off by 0.21 eV (30%) on average. One reference rests on a desorption peak with an assumed prefactor, and no other bond or metal was checked.", "In 97 random steps of this kind, searched with one potential, a second search with twice the tries found a path more than 0.1 eV lower, or one with no barrier, in 16, where barriers averaged 0.9 eV. Three slower ones hadn't ended, and neither search can find a mechanism that wasn't among its routes.", "On our structures, mostly of non-metals, VASP's single points repeated 133 of r²SCAN+rVV10's barriers to 0.008 eV on average (1% of their mean size), and 159 reaction energies to 0.012 eV (1%). A finer k-mesh moved such values by under 0.01 eV on average (under 1%), and by 0.17 eV at most.", "Energies are electronic ones, extrapolated to no smearing, with no zero-point, thermal or entropy terms and no spin–orbit coupling. They hold for this slab and coverage, and the slab's size wasn't varied for this case."], "doubts": ["Some of these results are doubtful; see the notes after them."], "reacting_bonds": {"site_and_mechanism": "with the ligand's H brought to a Rh atom bonded to two C and nine Rh (as the search began, since a pair that it drew together doesn't meet on the path)", "bonds_to_break": ["C68–H73"], "pairs_that_the_search_drew_together": ["H73–Rh55"], "bonds_free_to_break_or_stay": ["C65–Rh56", "C66–Rh56", "C67–Rh55", "C68–Rh55", "C69–Rh51"]}, "outcome": "One saddle was found on the path.", "values": [{"quantity": "barrier", "definition": "The energy of the saddle less that of the surface before the step. The path itself starts 0.06 eV above the latter, and no barrier between those two was calculated.", "eV": {"r²SCAN+rVV10": 1.16, "rev-vdW-DF2": 1.13, "RPBE": 1.19}, "agreement": "The slab's 2 methods with dispersion span 0.03 eV, or 3% of r²SCAN+rVV10's value.", "zero_point_term_to_add_eV": {"r²SCAN+rVV10": -0.18}}, {"quantity": "reverse barrier", "definition": "The energy of the saddle less that of the path's end.", "eV": {"r²SCAN+rVV10": 0.5, "rev-vdW-DF2": 0.45, "RPBE": 0.45}, "agreement": "The slab's 2 methods with dispersion span 0.05 eV, or 10% of r²SCAN+rVV10's value.", "zero_point_term_to_add_eV": {"r²SCAN+rVV10": -0.01}}, {"quantity": "reaction energy", "definition": "The energy of the path's end less that of the surface before the step. It's negative where the step releases energy. The product is the minimum in which this path ends, and may not be the lowest.", "eV": {"r²SCAN+rVV10": 0.66, "rev-vdW-DF2": 0.68, "RPBE": 0.74}, "zero_point_term_to_add_eV": {"r²SCAN+rVV10": -0.17}}], "rate_constants": {"about": "log₁₀ of rates in s⁻¹ over one saddle at one site, by harmonic transition-state theory. Each takes its method's energies, and r²SCAN+rVV10's quantum vibrations of the atoms that the zero-point terms cover, with those under 50 cm⁻¹ raised to that. The spread is that of the methods with dispersion. It isn't the whole error, since tunnelling, other paths, anharmonic motion and the other atoms' entropy are left out. None is given where a barrier is too low for the theory, or from a molecule that the method binds by under 3kT. They haven't been checked against measurements, and aren't rates of growth or etching.", "tables": [{"of": "From the surface before the step over the saddle.", "rates": [{"celsius": 100, "log10_per_second": {"r²SCAN+rVV10": -0.5, "rev-vdW-DF2": -0.1, "RPBE": -0.9}, "spread_in_decades": 0.4}, {"celsius": 200, "log10_per_second": {"r²SCAN+rVV10": 2.4, "rev-vdW-DF2": 2.7, "RPBE": 2.1}, "spread_in_decades": 0.3}, {"celsius": 300, "log10_per_second": {"r²SCAN+rVV10": 4.3, "rev-vdW-DF2": 4.6, "RPBE": 4.0}, "spread_in_decades": 0.3}, {"celsius": 400, "log10_per_second": {"r²SCAN+rVV10": 5.7, "rev-vdW-DF2": 5.9, "RPBE": 5.4}, "spread_in_decades": 0.2}]}, {"of": "Backwards from the path's end over the saddle.", "rates": [{"celsius": 100, "log10_per_second": {"r²SCAN+rVV10": 6.5, "rev-vdW-DF2": 7.1, "RPBE": 7.1}, "spread_in_decades": 0.6}, {"celsius": 200, "log10_per_second": {"r²SCAN+rVV10": 7.9, "rev-vdW-DF2": 8.4, "RPBE": 8.4}, "spread_in_decades": 0.5}, {"celsius": 300, "log10_per_second": {"r²SCAN+rVV10": 8.9, "rev-vdW-DF2": 9.3, "RPBE": 9.3}, "spread_in_decades": 0.4}, {"celsius": 400, "log10_per_second": {"r²SCAN+rVV10": 9.6, "rev-vdW-DF2": 9.9, "RPBE": 9.9}, "spread_in_decades": 0.3}]}]}, "notes": ["A separate search over sites and conformers found no product of this equation alone that lies more than 0.05 eV below this path's.", "In rev-vdW-DF2 the atoms' moments differ much from r²SCAN+rVV10's in the surface before the step, the saddle and the path's end.", "In RPBE the atoms' moments differ much from r²SCAN+rVV10's in the surface before the step, the saddle and the path's end."], "states": {"about": "All of these are r²SCAN+rVV10's, unless a key names another method. An atom's number is its place in the cell, and a bonded neighbour is any atom within about 1.3 times the sum of the covalent radii, which at a saddle can be a mere contact. Energies count from the surface before the step, with any arriving gas far away. An imaginary wavenumber is from DFT's curvature along a direction that the optimiser's model gave, so its size is a lower limit. Stiff vibrations are the harmonic ones above 1300 cm⁻¹, of the atoms around the reacting bonds alone. Atoms' moments are Hirshfeld's. A d band's centre is taken from 10 eV below the Fermi level to 5 eV above. The dipole is the whole cell's, and is positive where its positive end is on top.", "in_order": [{"state": "the surface before the step", "is": "a minimum", "energy_eV": 0.0, "lengths_Å": {"C68–H73": 1.08, "H73–Rh55": 2.78, "C65–Rh56": 2.2, "C66–Rh56": 2.17, "C67–Rh55": 2.17, "C68–Rh55": 2.2, "C69–Rh51": 2.11}, "stiff_vibrations_per_cm": [1315, 1364, 1389, 3120, 3154, 3158, 3167, 3176], "bonded_neighbours_Å": {"Rh51": "C69 2.11, 9 Rh at 2.67 to 2.71", "Rh55": "C67 2.17, C68 2.20, 9 Rh at 2.68 to 2.79", "Rh56": "C66 2.17, C65 2.20, 9 Rh at 2.68 to 2.79", "C65": "H70 1.08, C66 1.43, C69 1.47, Rh56 2.20", "C66": "H71 1.08, C65 1.43, C67 1.47, Rh56 2.17", "C67": "H72 1.08, C68 1.43, C66 1.47, Rh55 2.17", "C68": "H73 1.08, C67 1.43, C69 1.47, Rh55 2.20", "C69": "H74 1.09, C68 1.47, C65 1.47, Rh51 2.11", "H73": "C68 1.08"}, "bader_charges_e": {"Rh51": 0.07, "Rh55": 0.07, "Rh56": 0.07, "C65": -0.1, "C66": -0.09, "C67": -0.09, "C68": -0.1, "C69": -0.09, "H73": 0.06}, "moments_muB": {"cell": 1.29, "Rh51": -0.15, "Rh55": -0.1, "Rh56": -0.1, "C65": 0.0, "C66": 0.0, "C67": 0.0, "C68": 0.0, "C69": 0.0, "H73": 0.0}, "work_function_eV": 4.35, "d_band_centres_from_the_fermi_level_eV": {"Rh51": -2.05, "Rh55": -2.09, "Rh56": -2.09}, "cell's_moment_by_method_muB": {"r²SCAN+rVV10": 1.3, "rev-vdW-DF2": 0.0, "RPBE": 0.0}, "dipole_e_Å": 0.48}, {"state": "the path's start", "is": "a minimum", "energy_eV": 0.06, "lengths_Å": {"C68–H73": 1.08, "H73–Rh55": 3.07, "C65–Rh56": 2.19, "C66–Rh56": 2.19, "C67–Rh55": 2.12, "C68–Rh55": 2.5, "C69–Rh51": 2.12}}, {"state": "the saddle", "is": "a saddle", "energy_eV": 1.16, "lengths_Å": {"C68–H73": 1.7, "H73–Rh55": 3.47, "C65–Rh56": 2.29, "C66–Rh56": 2.29, "C67–Rh55": 2.07, "C68–Rh55": 2.38, "C69–Rh51": 2.07}, "imaginary_wavenumber_per_cm": 828, "stiff_vibrations_per_cm": [1323, 1385, 1916, 3152, 3154, 3181, 3194], "bonded_neighbours_Å": {"Rh51": "C69 2.07, C68 2.38, 9 Rh at 2.60 to 2.78", "Rh55": "C67 2.07, C68 2.38, 9 Rh at 2.60 to 2.78", "Rh56": "C65 2.29, C66 2.29, 9 Rh at 2.68 to 2.89", "C65": "H70 1.08, C66 1.42, C69 1.47, Rh56 2.29", "C66": "H71 1.08, C65 1.42, C67 1.47, Rh56 2.29", "C67": "H72 1.08, C68 1.47, C66 1.47, Rh55 2.07", "C68": "C67 1.47, C69 1.47, Rh50 2.04, Rh55 2.38, Rh51 2.38", "C69": "H74 1.08, C68 1.47, C65 1.47, Rh51 2.07", "H73": "Rh50 1.60"}, "bader_charges_e": {"Rh51": 0.1, "Rh55": 0.1, "Rh56": 0.06, "C65": -0.09, "C66": -0.09, "C67": -0.1, "C68": -0.18, "C69": -0.1, "H73": 0.01}, "moments_muB": {"cell": 1.67, "Rh51": -0.11, "Rh55": -0.11, "Rh56": -0.12, "C65": 0.0, "C66": 0.0, "C67": 0.0, "C68": 0.0, "C69": 0.0, "H73": 0.0}, "work_function_eV": 4.39, "dipole_e_Å": 0.46, "other_bonds_since_the_reactants": "Rh50–C68 and Rh50–H73 formed"}, {"state": "the path's end", "is": "a minimum", "energy_eV": 0.66, "lengths_Å": {"C68–H73": 3.13, "H73–Rh55": 4.27, "C65–Rh56": 2.29, "C66–Rh56": 2.29, "C67–Rh55": 2.07, "C68–Rh55": 2.37, "C69–Rh51": 2.07}, "stiff_vibrations_per_cm": [1321, 1384, 3146, 3147, 3177, 3191], "bonded_neighbours_Å": {"Rh51": "C69 2.07, C68 2.37, 9 Rh at 2.60 to 2.78", "Rh55": "C67 2.07, C68 2.37, 9 Rh at 2.60 to 2.78", "Rh56": "C66 2.29, C65 2.29, 9 Rh at 2.68 to 2.89", "C65": "H70 1.08, C66 1.42, C69 1.47, Rh56 2.29", "C66": "H71 1.08, C65 1.42, C67 1.47, Rh56 2.29", "C67": "H72 1.08, C66 1.47, C68 1.47, Rh55 2.07", "C68": "C69 1.47, C67 1.47, Rh50 2.03, Rh51 2.37, Rh55 2.37", "C69": "H74 1.08, C65 1.47, C68 1.47, Rh51 2.07", "H73": "Rh50 1.78, Rh49 1.88, Rh61 1.88"}, "bader_charges_e": {"Rh51": 0.1, "Rh55": 0.1, "Rh56": 0.06, "C65": -0.09, "C66": -0.09, "C67": -0.1, "C68": -0.2, "C69": -0.11, "H73": -0.17}, "moments_muB": {"cell": 1.61, "Rh51": -0.11, "Rh55": -0.11, "Rh56": -0.12, "C65": 0.0, "C66": 0.0, "C67": 0.0, "C68": 0.01, "C69": 0.0, "H73": 0.0}, "work_function_eV": 4.52, "dipole_e_Å": 0.39, "other_bonds_since_the_reactants": "Rh49–H73, Rh50–C68, Rh50–H73 and Rh61–H73 formed"}]}, "structures": {"about": "Positions in Å of the reacting groups and the atoms that hold them, with the vacuum along +z. The slab is periodic in its plane, so two bonded atoms may be printed a cell apart. The minima and saddles are r²SCAN+rVV10's.", "the path's start": "Rh49 5.35 -3.09 12.50; Rh50 4.02 -0.81 12.50; Rh51 2.65 1.55 12.58; Rh55 5.38 1.55 12.58; Rh56 4.02 3.89 12.67; Rh61 2.68 -3.09 12.50; C65 3.30 3.39 14.69; C66 4.73 3.39 14.69; C67 5.20 1.99 14.64; C68 4.02 1.16 14.63; C69 2.84 1.99 14.64; H70 2.69 4.20 15.07; H71 5.35 4.20 15.07; H72 6.13 1.68 15.10; H73 4.02 0.12 14.93; H74 1.91 1.68 15.10", "the saddle": "Rh49 5.36 -3.09 12.52; Rh50 4.02 -0.76 12.82; Rh51 2.63 1.55 12.46; Rh55 5.41 1.55 12.46; Rh56 4.02 3.81 12.80; Rh61 2.67 -3.09 12.52; C65 3.31 2.91 14.78; C66 4.73 2.91 14.78; C67 5.20 1.55 14.52; C68 4.02 0.74 14.20; C69 2.84 1.55 14.52; H70 2.70 3.67 15.26; H71 5.34 3.67 15.26; H72 6.11 1.15 14.95; H73 4.02 -0.95 14.41; H74 1.93 1.15 14.95", "the path's end": "Rh49 5.37 -3.08 12.54; Rh50 4.02 -0.71 12.81; Rh51 2.63 1.56 12.46; Rh55 5.41 1.56 12.46; Rh56 4.02 3.83 12.79; Rh61 2.66 -3.08 12.54; C65 3.31 2.96 14.78; C66 4.73 2.96 14.78; C67 5.19 1.59 14.51; C68 4.02 0.76 14.21; C69 2.84 1.59 14.51; H70 2.69 3.71 15.26; H71 5.34 3.71 15.26; H72 6.11 1.20 14.95; H73 4.02 -2.31 13.59; H74 1.93 1.20 14.95"}, "notes_on_the_results": {"doubts": ["In r²SCAN+rVV10 this slab is slightly lower with weak magnetic moments, which are probably an artefact of the functional."]}, "run_times": ["search for the lowest product with the learned potential PET-MAD and D3(BJ), 2 runs (74 to 75 atoms): 316 to 442 s each on 16 vCPUs (AMD EPYC).", "first guesses at the step's saddles with the learned potential PET-MAD and D3(BJ), 2 runs (74 to 75 atoms): 173 to 213 s each on 16 vCPUs (Intel Xeon).", "relaxations with a learned potential, and not DFT, 2 runs (74 atoms): 27 to 36 s each on one shared H100.", "checks of the proposed structures with the learned potential PET-MAD and D3(BJ), 3 runs (74 to 75 atoms): 17 to 47 s each on 8 vCPUs (Intel Xeon).", "r²SCAN+rVV10 relaxation in our DFT code, with the learned potential PET-MAD choosing the steps, 11 runs (64 to 74 atoms): 109 to 1,714 s each on 16 vCPUs (AMD EPYC, AMD EPYC 9755, Intel Xeon, Intel Xeon 6975P-C, Intel Xeon Platinum 8259CL, Intel Xeon Platinum 8488C).", "r²SCAN+rVV10 single point in our DFT code, with a search for lower electronic states, 14 runs (64 to 74 atoms): 333 to 1,923 s each on 16 vCPUs (AMD EPYC, Intel Xeon).", "r²SCAN+rVV10 relaxation of a molecule in our DFT code, with the learned potential PET-MAD choosing the steps (11 atoms): 28 s on 8 vCPUs (AMD EPYC).", "r²SCAN+rVV10 single point of a molecule in our DFT code, with a search for lower electronic states (11 atoms): 58 s on 8 vCPUs (AMD EPYC).", "search for the step's paths with the learned potential PET-MAD and D3(BJ) (74 atoms): 2,171 s on 16 vCPUs (Intel Xeon).", "searches for saddles and their ends with a learned potential, and not DFT, 3 runs (74 atoms): 9 to 115 s each on one shared H100.", "turning groups about their bonds, with no energies: 3 s on 4 vCPUs (Intel Xeon).", "r²SCAN+rVV10 search for saddles and their ends in our DFT code, with the learned potential PET-MAD choosing the steps (74 atoms): 10,380 s on 16 vCPUs (Intel Xeon).", "rev-vdW-DF2 single point in our DFT code, with a search for lower electronic states (74 atoms): 502 s on 16 vCPUs (Intel Xeon).", "RPBE single point in our DFT code, with a search for lower electronic states (74 atoms): 619 s on 16 vCPUs (Intel Xeon).", "rev-vdW-DF2 single points on 2 structures in our DFT code, with a search for lower electronic states (74 atoms): 606 s on 16 vCPUs (Intel Xeon).", "RPBE single points on 2 structures in our DFT code, with a search for lower electronic states (74 atoms): 816 s on 16 vCPUs (Intel Xeon).", "r²SCAN+rVV10 force constants by finite differences in our DFT code, 3 runs (74 atoms): 4,300 to 5,492 s each on 16 vCPUs (AMD EPYC, Intel Xeon)."]}